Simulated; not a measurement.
{"formula": "CoMn2RuN4", "space_group": "P1", "property": "relaxed structure and formation energy", "method": {"name": "r²SCAN", "program": "dft", "known_error": "On magnetic metals in our tests, it missed measured formation enthalpies by 0.08 eV per atom and volumes by 2% on average. Its competing phases and elements may have used any of our builds. Put on one zero, their energies agreed within 0.13 meV per atom in nine of ten, but about one magnetic run in fifty ended in another state."}, "notes": ["A learned potential took the relaxation's first steps, and DFT finished it. No distortion of lower symmetry was looked for, except any that an order of spins or orbitals brings, so the crystal may be unstable against one.", "The hull is built from a list of measured and predicted phases of these elements, in the same method. Most of those were relaxed by a learned potential and then loosely by DFT, which in a few left the potential's cell as it was.", "In our tests the cohesive energies of 22 transition metals missed by 0.4 eV per atom on average, and a compound carries its elements' errors in proportion.", "The states at the Fermi level are averaged over about 0.1 eV.", "A label such as Mn1 counts that element's sites, in the structure's order.", "Our list of phases has no other structure of this formula, so none was compared.", "r²SCAN can give a metal moments that are too large, or that the real one lacks, and can choose the wrong order.", "r²SCAN puts the magnetic metals Cr, Fe and Co too low in energy beside many of their compounds, so this crystal's energy above the hull may be too high."], "caution": "Some of these results are doubtful; see the notes after them.", "values": {"formation_energy_eV_per_atom": -0.142, "energy_above_hull_meV_per_atom": 156, "cohesive_energy_eV_per_atom": 4.72, "band_gap_eV": 0.0, "states_at_fermi_level_per_eV_per_atom": 0.44, "unenhanced_sommerfeld_coefficient_mJ_per_K2_per_mol_of_atoms": 1.03, "density_g_per_cm3": 6.41, "volume_Å3_per_atom": 10.55, "magnetic_order": "antiferromagnetic", "kind_of_order_is_decided_in_this_method": true, "net_moment_μB_per_formula_unit": 0.0, "dimensions_of_bonding": 3, "is_polar": true, "nearest_neighbours_Å": {"Mn–N": 1.87, "Co–N": 1.88, "Ru–N": 1.92}, "neighbours": {"Co": "4 N (2 at 1.88, 1 at 1.91 and 1 at 1.92 Å), 4 Mn at 2.90 to 3.04 Å and 3 Ru (1 at 3.01, 1 at 3.06 and 1 at 3.10 Å) [CoN₄ tetrahedron, angles 102 to 119°]", "Mn1": "4 N at 1.88 to 1.93 Å, 2 Co at 2.90 and 2.95 Å, 3 Ru (1 at 2.93, 1 at 3.08 and 1 at 3.16 Å) and 2 Mn at 2.99 and 3.04 Å [MnN₄ tetrahedron, angles 101 to 121°]", "Mn2": "4 N (1 at 1.87, 2 at 1.88 and 1 at 1.90 Å), 2 Ru at 2.89 and 2.99 Å, 2 Mn at 2.99 and 3.04 Å and 2 Co at 3.00 and 3.04 Å [MnN₄ tetrahedron, angles 102 to 119°]", "Ru": "4 N at 1.92 to 1.98 Å, 7 Mn at 2.89 to 3.26 Å and 3 Co (1 at 3.01, 1 at 3.06 and 1 at 3.10 Å) [RuN₄ tetrahedron, angles 98 to 114°; 1 more Co at 3.26 Å]", "N1, N2, N3 and N4": "2 Mn at 1.87 to 1.93 Å, 1 Co at 1.88 to 1.92 Å and 1 Ru at 1.92 to 1.98 Å"}, "lowest_mixture_of_other_formulas": [{"formula": "MnN", "space_group": "Fm-3m", "share_of_atoms": 0.5, "formation_energy_eV_per_atom": -0.587, "structure_is_from": "the Materials Project"}, {"formula": "N2", "space_group": "Pa-3", "share_of_atoms": 0.25, "formation_energy_eV_per_atom": -0.016, "structure_is_from": "the Materials Project"}, {"formula": "Co", "share_of_atoms": 0.125}, {"formula": "Ru", "share_of_atoms": 0.125}], "energy_above_that_mixture_meV_per_atom": 156}, "structure": {"cell": {"a": 4.302, "b": 4.475, "c": 5.344, "alpha": 114.45, "beta": 113.18, "gamma": 90.14}, "sites": [["Co", "1a", 0, 0, 0], ["Mn", "1a", 0.5708, 0.5011, 0.0175], ["Mn", "1a", 0.7928, 0.2749, 0.5154], ["Ru", "1a", 0.2738, 0.7194, 0.5073], ["N", "1a", 0.1744, 0.6294, 0.795], ["N", "1a", 0.4001, 0.3547, 0.2402], ["N", "1a", 0.6474, 0.1204, 0.7364], ["N", "1a", 0.9131, 0.8955, 0.276]], "relaxed_in": "r²SCAN", "before_relaxation": {"source": "a calculated one from the Open Quantum Materials Database", "space_group": "I-4", "cell": {"a": 4.325, "c": 8.611}, "sites": [["Co", "2a", 0, 0, 0], ["Mn", "2b", 0, 0, 0.5], ["Mn", "2c", 0, 0.5, 0.25], ["Ru", "2d", 0, 0.5, 0.75], ["N", "8g", 0.2283, 0.2618, 0.3808]]}}, "notes_on_the_results": {"notes": ["The crystal's relaxation began in space group I-4 with 8 atoms in the primitive cell, and didn't keep that symmetry.", "Through its 4 N, Co shares corners with 8 Mn and 4 Ru. Through its 4 N, each Mn shares corners with 4 Co, 4 Mn (Mn–N–Mn 105 to 117°) and 4 Ru. Through its 4 N, Ru shares corners with 4 Co and 8 Mn.", "The formation energy is relative to ferromagnetic fcc Co (lower in r²SCAN than its usual form), antiferromagnetic δ-Mn (lower in r²SCAN than its usual form), hcp Ru and N₂ molecules.", "Against the structure on which the magnetic orders were first compared, the lowest one's relaxation strains the crystal by up to 2.3% and shifts atoms by up to 0.16 Å."]}, "run_times": {"relaxation_and_ground_state": ["The learned potential PET-OMat, first guess at the structure, which DFT may not use (8 atoms): 10 s on 4 vCPUs (AMD EPYC).", "r²SCAN single point, 3 runs (8 atoms, spin-polarised): from 59 s (8×8×8 k-mesh, light settings) to 87 s (128 k-points) on 4 vCPUs, summing to 3.4 min.", "r²SCAN relaxation, 7 runs: from 9 s (8 atoms, 432 k-points, 7 steps) to 1.9 min (16 atoms, 216 k-points, spin-polarised, 14 steps) on 16 vCPUs (AMD EPYC), summing to 6.4 min.", "r²SCAN single point, 10 runs (8 atoms, light settings): from 12 s (432 k-points) to 28 s (8×8×8 k-mesh, spin-polarised) on 4 vCPUs, summing to 3.0 min.", "r²SCAN single point, 16 runs (spin-polarised): from 8 s (16 atoms, 196 k-points, light settings) to 64 s (16 atoms, 512 k-points) on 16 vCPUs, summing to 6.9 min.", "r²SCAN single point with band energies (16 atoms, 512 k-points, bands at 679 k-points, spin-polarised): 1.7 min on 16 vCPUs (AMD EPYC).", "Together these used 4.4 vCPU-hours."]}}